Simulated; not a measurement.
{"series": "Permittivity and gap: rutile TiO₂ with n times 1 Ca for Ti and 2 F for O, in the lowest arrangement found, stress-free", "what_changes": "the share", "about": "These values are gathered from the members' own records, and the series may have further members that aren't given here. A pair of members is compared in the methods that have both. The methods disagree on it if two put it in opposite orders, each by more than any stated margin, and it's otherwise too close to tell if one is within that margin. Signs are counted likewise. A percentage is null where the mean size is within the margin. Agreement between methods doesn't show that they're right.", "quantities": [{"quantity": "1000 over the mean static permittivity", "methods_and_checks": [{"for": ["n = 0"], "about": "DFT in VASP at 0 K, in small ordered cells, from structures that the learned potential PET-MAD proposed. Each functional has its own relaxations. A ferroelectric cell's permittivity is that of one frozen domain. So a dopant or strain that makes it more polar can lower it here, and yet raise it at room temperature, by bringing the Curie point nearer. No such permittivity has a check against measurements. Of the checks against measurements that bear on such cells, r²SCAN+rVV10 passed 1 and missed 2, as the members' records say. Undoped rutile TiO₂ is much too soft here. Its permittivity in r²SCAN+rVV10 is about 270 along a and 440 along c, against a measured 90 and 167 at room temperature, and 115 and 251 at 4 K (Samara and Peercy). So it probably turns polar too readily with strain or dopants. In PBEsol even the stress-free crystal distorts, by its vibration at (½, ½, ¼), which the real one doesn't."}, {"for": ["n = 1 in 16 formula units, Ti₁₅CaO₃₀F₂", "n = 1 in 8 formula units, Ti₇CaO₁₄F₂"], "about": "DFT in VASP at 0 K, in small ordered cells, from structures that the learned potential PET-MAD proposed. Each functional has its own relaxations. A ferroelectric cell's permittivity is that of one frozen domain. So a dopant or strain that makes it more polar can lower it here, and yet raise it at room temperature, by bringing the Curie point nearer. No such permittivity has a check against measurements. Of the checks against measurements that bear on such cells, r²SCAN+rVV10 passed 1 and missed 3, as the members' records say. It missed the check of changes with doping and alloying. A doped cell is one arrangement in one shape of cell, either of which can decide the sign of a change. Undoped rutile TiO₂ is much too soft here. Its permittivity in r²SCAN+rVV10 is about 270 along a and 440 along c, against a measured 90 and 167 at room temperature, and 115 and 251 at 4 K (Samara and Peercy). So it probably turns polar too readily with strain or dopants. In PBEsol even the stress-free crystal distorts, by its vibration at (½, ½, ¼), which the real one doesn't."}], "members": [{"member": "n = 0", "note": "Its own record lists a doubt.", "r²SCAN+rVV10": 3.1, "PBEsol": 2.1, "LDA": 4.1}, {"member": "n = 1 in 16 formula units, Ti₁₅CaO₃₀F₂", "note": "By formal charges, its ions' shifts give a polarisation in µC/cm² of 3.7 in r²SCAN+rVV10, 4.9 in PBEsol and 3.3 in the LDA. Its own record lists a doubt.", "r²SCAN+rVV10": 4.4, "PBEsol": 4.6, "LDA": 4.3}, {"member": "n = 1 in 8 formula units, Ti₇CaO₁₄F₂", "note": "By formal charges, its ions' shifts give a polarisation in µC/cm² of 14.9 in r²SCAN+rVV10, 15.8 in PBEsol and 15.7 in the LDA. Its own record lists a doubt.", "r²SCAN+rVV10": 14.6, "PBEsol": 14.2, "LDA": 15.9}], "agreement": {"margin": 0.4, "all methods": {"on_each_member's_sign": {"agree": 3, "disagree": 0}, "on_each_pair's_order": {"agree": 2, "disagree": 0, "too_close_to_tell": 1}}, "PBEsol against r²SCAN+rVV10": {"on_each_member's_sign": {"agree": 3, "disagree": 0}, "on_each_pair's_order": {"agree": 3, "disagree": 0}, "mean_difference": -0.4, "mean_absolute_difference_as_percent_of_the_mean_size": 7.2, "mean_absolute_difference_in_changes_between_members_as_percent_of_their_mean_size": 10.4}, "LDA against r²SCAN+rVV10": {"on_each_member's_sign": {"agree": 3, "disagree": 0}, "on_each_pair's_order": {"agree": 2, "disagree": 0, "too_close_to_tell": 1}, "mean_difference": 0.733, "mean_absolute_difference_as_percent_of_the_mean_size": 10.9, "mean_absolute_difference_in_changes_between_members_as_percent_of_their_mean_size": 12.2}}}, {"quantity": "the permittivity between fields of ±1 MV/cm along the most polarisable axis", "methods_and_checks": [{"for": ["n = 0"], "about": "DFT in VASP at 0 K, in small ordered cells, from structures that the learned potential PET-MAD proposed. Each functional has its own relaxations. Of the checks against measurements that bear on such cells, r²SCAN+rVV10 passed none and missed 1, as the members' records say."}, {"for": ["n = 1 in 16 formula units, Ti₁₅CaO₃₀F₂", "n = 1 in 8 formula units, Ti₇CaO₁₄F₂"], "about": "DFT in VASP at 0 K, in small ordered cells, from structures that the learned potential PET-MAD proposed. Each functional has its own relaxations. Of the checks against measurements that bear on such cells, r²SCAN+rVV10 passed none and missed 1, as the members' records say. A doped cell is one arrangement in one shape of cell, either of which can decide the sign of a change."}], "members": [{"member": "n = 0", "note": "Its own record lists a doubt.", "r²SCAN+rVV10": 304.0, "PBEsol": 415.0, "LDA": 272.0}, {"member": "n = 1 in 16 formula units, Ti₁₅CaO₃₀F₂", "note": "Its own record lists a doubt.", "r²SCAN+rVV10": 244.0, "PBEsol": 320.0, "LDA": 235.0}, {"member": "n = 1 in 8 formula units, Ti₇CaO₁₄F₂", "note": "Its own record lists a doubt.", "r²SCAN+rVV10": 70.1, "PBEsol": 75.6, "LDA": 63.8}], "agreement": {"margin": 8.2, "all methods": {"on_each_member's_sign": {"agree": 3, "disagree": 0}, "on_each_pair's_order": {"agree": 3, "disagree": 0}}, "PBEsol against r²SCAN+rVV10": {"on_each_member's_sign": {"agree": 3, "disagree": 0}, "on_each_pair's_order": {"agree": 3, "disagree": 0}, "mean_difference": 64.2, "mean_absolute_difference_as_percent_of_the_mean_size": 31.1, "mean_absolute_difference_in_changes_between_members_as_percent_of_their_mean_size": 45.1}, "LDA against r²SCAN+rVV10": {"on_each_member's_sign": {"agree": 3, "disagree": 0}, "on_each_pair's_order": {"agree": 3, "disagree": 0}, "mean_difference": -15.8, "mean_absolute_difference_as_percent_of_the_mean_size": 7.7, "mean_absolute_difference_in_changes_between_members_as_percent_of_their_mean_size": 11.0}}}, {"quantity": "the gap, in eV", "methods_and_checks": [{"for": ["n = 0"], "about": "DFT in VASP at 0 K, in small ordered cells, from structures that the learned potential PET-MAD proposed. Each functional has its own relaxations, but for the hybrids and any G₀W₀, which are on the r²SCAN+rVV10 structures. Of the checks against measurements that bear on such cells, HSE06 passed 1 and missed none, as the members' records say."}, {"for": ["n = 1 in 16 formula units, Ti₁₅CaO₃₀F₂", "n = 1 in 8 formula units, Ti₇CaO₁₄F₂"], "about": "DFT in VASP at 0 K, in small ordered cells, from structures that the learned potential PET-MAD proposed. Each functional has its own relaxations, but for the hybrids and any G₀W₀, which are on the r²SCAN+rVV10 structures. Of the checks against measurements that bear on such cells, HSE06 passed 1 and missed none, as the members' records say. A doped cell is one arrangement in one shape of cell, either of which can decide the sign of a change."}], "members": [{"member": "n = 0", "note": "Its own record lists a doubt.", "r²SCAN+rVV10": 2.21, "PBEsol": 1.87, "LDA": 1.84, "HSE06": 3.4, "dielectric-dependent hybrid": 3.0, "G₀W₀": 3.56}, {"member": "n = 1 in 16 formula units, Ti₁₅CaO₃₀F₂", "note": "Its own record lists a doubt.", "r²SCAN+rVV10": 2.32, "PBEsol": 1.99, "LDA": 1.91, "HSE06": 3.49, "dielectric-dependent hybrid": 3.25}, {"member": "n = 1 in 8 formula units, Ti₇CaO₁₄F₂", "note": "Its own record lists a doubt.", "r²SCAN+rVV10": 2.59, "PBEsol": 2.22, "LDA": 2.19, "HSE06": 3.79, "dielectric-dependent hybrid": 3.69}], "agreement": {"margin": 0.02, "all methods": {"on_each_member's_sign": {"agree": 3, "disagree": 0}, "on_each_pair's_order": {"agree": 3, "disagree": 0}}, "PBEsol against r²SCAN+rVV10": {"on_each_member's_sign": {"agree": 3, "disagree": 0}, "on_each_pair's_order": {"agree": 3, "disagree": 0}, "mean_difference": -0.347, "mean_absolute_difference_as_percent_of_the_mean_size": 14.6, "mean_absolute_difference_in_changes_between_members_as_percent_of_their_mean_size": 10.5}, "LDA against r²SCAN+rVV10": {"on_each_member's_sign": {"agree": 3, "disagree": 0}, "on_each_pair's_order": {"agree": 3, "disagree": 0}, "mean_difference": -0.393, "mean_absolute_difference_as_percent_of_the_mean_size": 16.6, "mean_absolute_difference_in_changes_between_members_as_percent_of_their_mean_size": 10.5}, "HSE06 against r²SCAN+rVV10": {"on_each_member's_sign": {"agree": 3, "disagree": 0}, "on_each_pair's_order": {"agree": 3, "disagree": 0}, "mean_difference": 1.19, "mean_absolute_difference_as_percent_of_the_mean_size": 50.0, "mean_absolute_difference_in_changes_between_members_as_percent_of_their_mean_size": 7.9}, "dielectric-dependent hybrid against r²SCAN+rVV10": {"on_each_member's_sign": {"agree": 3, "disagree": 0}, "on_each_pair's_order": {"agree": 3, "disagree": 0}, "mean_difference": 0.94, "mean_absolute_difference_as_percent_of_the_mean_size": 39.6, "mean_absolute_difference_in_changes_between_members_as_percent_of_their_mean_size": 81.6}}}]}